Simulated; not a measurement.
{"material": "amorphous SiO₂/largely crystalline HfO₂ with an oxide layer of 75% Li and 25% Mo", "family": "dipole layers between amorphous silica and largely crystalline hafnia", "design": {"dopant": "Mo", "codopant": "Li", "share": 75}, "added_cations_1e14_per_cm2": {"Li": 5.44, "Mo": 1.81}, "method": "Learned potentials made this structure. NEP89 quenched the two films, and PET-MAD relaxed them, and then, with every mass set to 25 u, melted the middle of the stack at 5000 K, held it at 3200 K for 4.5 ps, cooled it to 1400 K in 9 ps and then to 100 K, and relaxed it. r²SCAN at 500 eV (PAW, Γ point, dipole correction) then relaxed it for up to 12 steps, towards 0.12 eV/Å. Atoms tagged 0 stayed where the potentials put them, and those tagged 2 moved as one body. The undoped stacks' and crystalline oxides' values were calculated beforehand in the DFT code, with the same PAW files. A threshold shift is the vacuum step of a blank, which is the same stack with a layer of HfO₂, less this stack's.", "check_against_measurements": "This method missed its check: for six elements, differences between mean shifts were 0.32 V off, where 0.25 was allowed and predicting no change gives 0.44. That supports a large change's direction, and not its size. The other quantities are unchecked. No measured shift was compared for Li. No measured shift was compared for Mo.", "limits": "There is no silicon channel, gate metal or fixed charge, and the layer was put at the interface by hand. The potentials have no explicit long-range electrostatics. PET-MAD's energies favour large dipoles more than r²SCAN's do, so it probably exaggerates differences between layers. The slab's free faces can set its gap. The melt's height is fixed by an assumed volume for each oxide, which the added thickness mostly repeats.", "note": "This is one small glass. Its step scatters from glass to glass by 0.6 to 1.2 V, depending on the layer, so only the mean of many is a prediction. A state's shares are as the DFT code divides it among the atoms, and another division would give other shares.", "zero_of_the_shifts": "The blank only adds HfO₂ to HfO₂, which should shift nothing, yet its vacuum step lies 0.26 ± 0.05 V from that of the stack with no layer, for an unknown cause. So the zero of these shifts is unsure by about that much, and those from the blank were mostly more negative than the measured ones.", "threshold_shift_of_all_cells_V": {"mean": -0.818, "standard_error": 0.082, "cells": 128, "mean_from_the_stack_with_no_layer": -0.553}, "r2SCAN": {"vacuum_step_hafnia_less_silica_eV": 0.505, "slab_gap_eV": 2.072, "highest_filled_state_shares": {"O": 0.96, "Si": 0.0, "Hf": 0.04, "Mo": 0.0, "Li": 0.0}, "lowest_empty_state_shares": {"O": 0.34, "Si": 0.0, "Hf": 0.05, "Mo": 0.61, "Li": 0.01}, "threshold_shift_V": -2.145, "largest_force_left_eV_per_angstrom": 0.113, "dopants": {"Li": {"effective_coordination_number": 3.27, "oxygen_bond_angstrom": 1.967, "share_of_its_oxygens_on_Si": 0.32, "share_of_its_oxygens_on_Hf": 0.63}, "Mo": {"effective_coordination_number": 4.2, "oxygen_bond_angstrom": 1.812, "share_of_its_oxygens_on_Si": 0.1, "share_of_its_oxygens_on_Hf": 0.6}}, "Si_O_Si_bridges": 44, "oxygens_on_one_Si": 8, "O_O_bonds": 0}, "HSE06_on_that_structure": {"vacuum_step_hafnia_less_silica_eV": 0.496, "slab_gap_eV": 3.119}, "structure_from_the_learned_potentials": {"cell_angstrom": [10.5, 10.5, 28.0], "elements": "O O Si O Si O Si O O O O Si O Si O O Si O O O O O O Si O O O O Si O O O Si Si Si O O Si O O Si O Si O O Si Si O O Si O Si Si O Si Si O O O O O O O O O O O Si O O Si Si O O Hf Hf O O O Hf Hf O O O O Hf Hf O Hf O Hf Hf O O O O O O O Hf Hf O O O O O O O O O Hf Hf O O O Hf Hf O O Hf O Hf O O O O Hf O Hf Hf O Hf Hf O O O O O Hf O Hf O O O Mo O O Li O Li O Li Mo Li Li Li O O O O O", "tags": "00001100111011010101000000110000100001011011001110101111010001100100101011122122111212212221211121221111211112211212122221222111222112221212122111111111111111111", "positions_angstrom": [[2.664, 7.051, 7.321], [5.564, 3.476, 7.792], [6.219, 0.589, 6.822], [2.446, 10.055, 8.732], [0.451, 2.877, 13.476], [7.484, 9.973, 10.077], [6.163, 3.412, 6.291], [1.375, 8.033, 5.288], [7.135, 9.401, 12.689], [6.652, 6.695, 9.846], [9.485, 8.618, 12.035], [8.824, 4.387, 7.11], [5.27, 6.381, 11.973], [6.319, 2.396, 10.877], [7.292, 1.156, 7.934], [0.439, 6.515, 11.522], [5.41, 6.345, 5.798], [4.02, 7.031, 9.701], [6.736, 7.254, 5.489], [9.768, 0.211, 9.194], [0.376, 8.959, 7.539], [8.032, 5.595, 7.789], [9.531, 3.603, 8.35], [0.558, 3.048, 8.372], [3.46, 4.846, 8.37], [6.916, 9.828, 6.087], [3.764, 4.847, 14.171], [7.815, 2.056, 10.156], [0.179, 8.973, 5.941], [4.008, 6.889, 5.104], [3.392, 2.081, 8.392], [5.607, 4.732, 5.474], [10.383, 5.547, 12.679], [7.649, 8.38, 6.28], [3.836, 6.4, 8.248], [9.908, 4.815, 5.969], [5.872, 1.86, 5.825], [8.669, 9.26, 13.27], [5.21, 6.528, 7.397], [0.744, 8.773, 10.136], [8.209, 3.642, 12.954], [7.77, 8.082, 7.89], [5.345, 7.258, 10.603], [9.208, 7.098, 9.769], [9.162, 8.438, 5.642], [3.307, 0.58, 7.77], [7.919, 6.825, 8.855], [10.223, 6.207, 14.109], [8.884, 4.972, 12.246], [0.934, 4.253, 5.863], [0.917, 4.282, 12.769], [4.21, 3.451, 8.656], [8.182, 0.685, 9.249], [5.791, 0.933, 11.409], [0.718, 9.783, 8.88], [6.445, 9.931, 11.328], [0.987, 2.714, 5.242], [5.02, 3.142, 10.149], [1.383, 4.032, 7.393], [1.86, 5.415, 5.23], [4.829, 0.07, 7.518], [0.92, 2.916, 9.9], [7.885, 3.678, 14.498], [2.594, 0.757, 6.315], [7.766, 3.491, 6.31], [6.845, 3.295, 12.119], [0.278, 0.039, 5.434], [2.464, 6.873, 5.701], [5.325, 8.835, 10.945], [0.528, 1.597, 7.623], [10.196, 7.779, 10.857], [1.073, 1.298, 6.094], [7.85, 3.751, 18.127], [4.999, 6.655, 19.187], [9.016, 5.294, 18.79], [2.438, 8.705, 22.475], [0.968, 8.708, 21.082], [9.488, 2.61, 12.727], [8.939, 8.716, 20.875], [2.44, 1.703, 22.475], [8.752, 8.654, 18.782], [10.24, 10.193, 19.293], [4.973, 8.814, 17.172], [1.293, 10.456, 22.896], [9.965, 8.886, 17.07], [2.44, 5.201, 22.473], [10.356, 3.454, 21.36], [10.358, 3.695, 19.097], [7.693, 5.207, 22.459], [3.738, 6.954, 22.845], [5.102, 6.956, 21.37], [3.795, 2.461, 17.583], [3.736, 10.454, 22.85], [4.416, 3.796, 19.054], [4.054, 6.28, 17.011], [7.599, 6.845, 18.758], [8.939, 1.706, 20.877], [4.76, 7.417, 14.796], [0.971, 5.204, 21.076], [5.1, 10.455, 21.372], [0.492, 3.231, 17.251], [8.901, 8.468, 14.691], [4.774, 0.937, 18.283], [10.071, 7.041, 19.246], [3.685, 8.709, 20.889], [7.464, 8.692, 17.019], [2.342, 9.231, 17.761], [1.524, 1.754, 12.933], [5.254, 3.275, 16.409], [6.215, 8.707, 21.076], [5.104, 3.455, 21.369], [2.143, 0.748, 14.614], [0.664, 0.026, 15.638], [6.217, 1.704, 21.083], [3.162, 9.615, 14.728], [10.358, 6.956, 21.358], [0.859, 0.028, 17.739], [8.99, 6.959, 22.828], [6.547, 10.454, 22.894], [7.692, 8.707, 22.461], [8.943, 5.208, 20.874], [6.125, 7.109, 17.394], [1.292, 3.456, 22.896], [8.988, 10.458, 22.838], [3.689, 1.702, 20.889], [1.82, 1.79, 17.903], [3.246, 8.333, 16.214], [1.658, 7.099, 15.89], [7.694, 1.704, 22.465], [10.354, 10.458, 21.362], [3.737, 3.451, 22.845], [6.257, 10.39, 17.507], [10.226, 7.056, 15.855], [6.217, 5.207, 21.075], [6.548, 3.459, 22.89], [1.295, 6.953, 22.891], [2.418, 4.245, 17.421], [8.987, 3.457, 22.83], [9.008, 10.414, 15.789], [3.689, 5.202, 20.889], [7.096, 3.799, 16.33], [0.971, 1.707, 21.08], [6.549, 6.958, 22.889], [6.867, 5.722, 16.234], [3.576, 5.494, 18.682], [3.29, 1.905, 15.607], [9.791, 1.484, 17.176], [8.625, 1.593, 18.984], [9.975, 5.315, 16.909], [2.012, 2.468, 11.228], [7.52, 10.343, 18.987], [9.626, 3.044, 10.625], [4.146, 6.426, 13.473], [2.685, 5.366, 15.899], [2.379, 8.387, 19.49], [4.35, 3.201, 14.811], [2.697, 7.138, 12.999], [0.542, 2.911, 15.084], [9.066, 0.23, 13.819], [2.219, 6.425, 19.123], [7.291, 0.903, 16.153]]}, "structure_after_r2SCAN": {"cell_angstrom": [10.5, 10.5, 28.0], "elements": "O O Si O Si O Si O O O O Si O Si O O Si O O O O O O Si O O O O Si O O O Si Si Si O O Si O O Si O Si O O Si Si O O Si O Si Si O Si Si O O O O O O O O O O O Si O O Si Si O O Hf Hf O O O Hf Hf O O O O Hf Hf O Hf O Hf Hf O O O O O O O Hf Hf O O O O O O O O O Hf Hf O O O Hf Hf O O Hf O Hf O O O O Hf O Hf Hf O Hf Hf O O O O O Hf O Hf O O O Mo O O Li O Li O Li Mo Li Li Li O O O O O", "tags": "00001100111011010101000000110000100001011011001110101111010001100100101011122122111212212221211121221111211112211212122221222111222112221212122111111111111111111", "positions_angstrom": [[2.664, 7.051, 7.321], [5.564, 3.476, 7.792], [6.219, 0.589, 6.822], [2.446, 10.055, 8.732], [0.269, 2.946, 13.507], [7.473, 9.987, 10.069], [6.163, 3.412, 6.291], [1.375, 8.033, 5.288], [7.042, 9.407, 12.657], [6.619, 6.693, 9.84], [9.422, 8.696, 12.022], [8.824, 4.387, 7.11], [5.22, 6.456, 12.011], [6.286, 2.414, 10.858], [7.292, 1.156, 7.934], [0.365, 6.569, 11.559], [5.41, 6.345, 5.798], [3.996, 7.015, 9.704], [6.736, 7.254, 5.489], [9.764, 0.23, 9.191], [0.376, 8.959, 7.539], [8.032, 5.595, 7.789], [9.531, 3.603, 8.35], [0.558, 3.048, 8.372], [3.46, 4.846, 8.37], [6.916, 9.828, 6.087], [3.484, 5.006, 14.109], [7.794, 2.07, 10.154], [0.179, 8.973, 5.941], [4.008, 6.889, 5.104], [3.392, 2.081, 8.392], [5.607, 4.732, 5.474], [10.253, 5.616, 12.7], [7.649, 8.38, 6.28], [3.836, 6.4, 8.248], [9.908, 4.815, 5.969], [5.872, 1.86, 5.825], [8.569, 9.307, 13.256], [5.21, 6.528, 7.397], [0.718, 8.787, 10.141], [8.065, 3.75, 12.953], [7.77, 8.082, 7.89], [5.318, 7.268, 10.612], [9.178, 7.123, 9.777], [9.162, 8.438, 5.642], [3.307, 0.58, 7.77], [7.898, 6.825, 8.864], [10.118, 6.235, 14.142], [8.748, 5.08, 12.255], [0.934, 4.253, 5.863], [0.763, 4.319, 12.725], [4.21, 3.451, 8.656], [8.177, 0.697, 9.258], [5.752, 0.952, 11.367], [0.717, 9.79, 8.886], [6.394, 9.949, 11.288], [0.987, 2.714, 5.242], [5.0, 3.171, 10.131], [1.383, 4.032, 7.393], [1.86, 5.415, 5.23], [4.829, 0.07, 7.518], [0.913, 2.954, 9.902], [7.694, 3.809, 14.478], [2.594, 0.757, 6.315], [7.766, 3.491, 6.31], [6.747, 3.358, 12.078], [0.278, 0.039, 5.434], [2.464, 6.873, 5.701], [5.286, 8.861, 10.86], [0.528, 1.597, 7.623], [10.143, 7.829, 10.875], [1.073, 1.298, 6.094], [7.589, 3.901, 18.085], [4.756, 6.753, 19.179], [8.767, 5.406, 18.802], [2.169, 8.815, 22.478], [0.699, 8.818, 21.085], [9.321, 2.692, 12.734], [8.67, 8.826, 20.878], [2.171, 1.813, 22.478], [8.522, 8.772, 18.778], [10.001, 10.309, 19.285], [4.755, 8.935, 17.197], [1.024, 10.566, 22.899], [9.752, 9.005, 17.059], [2.17, 5.311, 22.476], [10.087, 3.564, 21.362], [10.096, 3.797, 19.098], [7.424, 5.317, 22.462], [3.468, 7.064, 22.848], [4.833, 7.066, 21.372], [3.565, 2.595, 17.581], [3.467, 10.564, 22.853], [4.158, 3.92, 19.066], [3.812, 6.416, 17.014], [7.361, 6.962, 18.746], [8.67, 1.816, 20.88], [4.569, 7.527, 14.802], [0.702, 5.314, 21.079], [4.831, 10.565, 21.375], [0.252, 3.353, 17.269], [8.762, 8.509, 14.664], [4.579, 1.086, 18.23], [9.828, 7.152, 19.232], [3.416, 8.819, 20.892], [7.253, 8.807, 16.99], [2.116, 9.352, 17.789], [1.355, 1.855, 12.951], [4.997, 3.45, 16.383], [5.945, 8.817, 21.079], [4.834, 3.565, 21.372], [1.973, 0.812, 14.61], [0.481, 0.159, 15.642], [5.948, 1.814, 21.086], [2.995, 9.695, 14.768], [10.089, 7.066, 21.361], [0.644, 0.155, 17.749], [8.72, 7.069, 22.83], [6.277, 10.564, 22.897], [7.422, 8.817, 22.464], [8.673, 5.318, 20.877], [5.898, 7.23, 17.389], [1.023, 3.566, 22.899], [8.719, 10.568, 22.841], [3.42, 1.812, 20.892], [1.598, 1.92, 17.904], [3.031, 8.429, 16.276], [1.442, 7.218, 15.898], [7.425, 1.814, 22.468], [10.085, 10.568, 21.365], [3.468, 3.561, 22.848], [6.047, 10.511, 17.467], [10.023, 7.15, 15.873], [5.948, 5.317, 21.078], [6.278, 3.569, 22.893], [1.026, 7.063, 22.894], [2.181, 4.389, 17.427], [8.718, 3.567, 22.833], [8.816, 10.525, 15.778], [3.419, 5.312, 20.892], [6.846, 3.95, 16.294], [0.701, 1.817, 21.083], [6.279, 7.068, 22.892], [6.618, 5.865, 16.188], [3.326, 5.615, 18.703], [3.06, 2.016, 15.601], [9.565, 1.585, 17.161], [8.396, 1.659, 19.001], [9.745, 5.419, 16.915], [1.827, 3.005, 11.435], [7.286, 10.458, 18.958], [9.611, 2.971, 10.67], [4.0, 6.57, 13.452], [2.453, 5.502, 15.894], [2.069, 8.497, 19.528], [4.059, 3.368, 14.812], [2.633, 7.358, 12.868], [0.312, 3.064, 15.097], [8.928, 0.286, 13.791], [1.97, 6.549, 19.142], [7.088, 1.0, 16.096]]}, "run_times": ["melt and quench of 2 cells with the learned potential PET-MAD, 64 runs (161 atoms): 2,026 to 5,312 s each on 4 vCPUs (AMD EPYC, Intel Xeon).", "r²SCAN relaxation, 128 runs (161 atoms): 101 to 1,311 s each on 16 vCPUs (AMD EPYC, Intel Xeon).", "HSE06 single point, 4 runs (161 atoms): 416 to 1,036 s each on 16 vCPUs (AMD EPYC, Intel Xeon)."]}